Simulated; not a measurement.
{"material": "amorphous Hf₈₅Si₁₀Ta₅ oxide", "family": "amorphous high-κ oxides", "design": {"base": "Hf", "second": "Ta", "second_percent": 5, "third": "Si", "third_percent": 10, "fourth": null, "fourth_percent": 0, "nitrogen": 0}, "nominal_atomic_percent": {"Hf": 28.1, "O": 66.94, "Si": 3.31, "Ta": 1.65}, "method": "One cell of this glass, which learned potentials quenched from the melt and DFT then relaxed. One cell's values scatter about the glass's. Springs kept the hot anions from pairing. So fast a quench leaves more disorder than a real glass has, and the composition may really crystallise or unmix. VASP then calculated the cells in r²SCAN+rVV10 at one k-point, without spin. A cell counts as relaxed if no force is over 0.15 eV/Å. A learned potential proposes how the ions follow a strain or a field, and directions in which it slides are pinned. That can leave one cell's modulus a fifth too high. The moduli are Voigt's averages, an upper bound. Neighbours are counted within 1.32 times the cation's usual distance to its three nearest anions, and their means are over the cations. The mean bond length averages each kind of bond's median. The formation energy is from the elements' crystals and molecules, whose runs had their own cutoff and k-meshes, with no correction. The electrons' responses are plain r²SCAN's. The spectrum is of independent electrons on a finer mesh, with the empty bands raised by HSE06's shift. Tauc's line is fitted where α is 30,000 to 200,000 per cm, and no gap is given where it ends well below the cells' lowest transitions. The index is at 633 nm, from ε∞ in a finite field, with that spectrum's dispersion.", "check_against_measurements": {"summary": "Against measurements on dense films and bulk glasses of oxides and oxynitrides, this method's mean error, and its root-mean-square error in a change, were: density 1% low and 5% (45 cases); Young's modulus 18% low and 21% (29 cases); index 1% high and 3% (34 cases); dielectric constant κ 3% low and 37% (76 cases); Tauc gap 13% low and 23% (31 cases, and 1 with no value). Over amorphous materials of all sorts, they were 1% high and 2% for 50 bond lengths, and 1% high and 13% for 53 coordination numbers. No formation energy or thermal conductivity was compared.", "properties": {"density": {"bar": "met", "least_change_taken_as_resolved": "12%"}, "Young's modulus": {"bar": "missed, with an error in a change of 21% (23% among films), against a bar of 11% and 64% for predicting no change", "least_change_taken_as_resolved": "26%"}, "refractive index": {"bar": "missed, with an error in a change of 4.1% among films, against a bar of 3.5% and 19% for predicting no change", "least_change_taken_as_resolved": "7%"}, "dielectric constant κ": {"bar": "missed, with an error in a change of 37% (45% among films), against a bar of 15% and 90% for predicting no change", "least_change_taken_as_resolved": "57%"}, "Tauc gap": {"bar": "missed, with an error in a change of 23%, against a bar of 9% and 39% for predicting no change", "least_change_taken_as_resolved": "26%"}, "mean bond length": {"bar": "missed, with an error in a change of 2.7% among films, against a bar of 2% and 22% for predicting no change", "least_change_taken_as_resolved": "4%"}, "mean coordination number": {"bar": "missed, with an error in a change of 13% (15% among films), against a bar of 10% and 69% for predicting no change", "least_change_taken_as_resolved": "17%"}}}, "atoms_in_the_cell": {"Hf": 28, "O": 67, "Si": 3, "Ta": 2}, "density_g_per_cm3": 9.076, "youngs_modulus_gpa": 161.739, "mean_coordination": 6.424, "mean_bond_length_angstrom": 2.087, "formation_energy_ev_per_atom": -3.624, "static_dielectric_constant": 19.134, "refractive_index": 2.08, "tauc_gap_ev": 5.268, "bulk_modulus_gpa": 148.301, "shear_modulus_gpa": 61.347, "electronic_dielectric_constant": 4.202, "hse06_gap_between_levels_at_gamma_ev": 5.344, "failures": [], "structure_from_the_learned_potential": {"cubic_cell_side_angstrom": 10.628, "positions_angstrom": {"Hf": [[9.812, 3.666, 3.951], [2.598, 5.416, 9.465], [2.686, 7.463, 1.363], [5.332, 5.626, 1.315], [10.059, 1.235, 6.233], [2.248, 7.378, 6.835], [7.266, 0.989, 2.289], [7.724, 9.243, 8.134], [2.617, 0.008, 0.697], [6.989, 6.328, 5.938], [10.562, 5.105, 0.878], [10.508, 1.008, 2.063], [0.39, 8.685, 9.875], [6.505, 3.797, 3.753], [5.25, 6.676, 8.664], [2.311, 1.308, 4.358], [8.279, 6.228, 9.503], [0.552, 6.809, 4.01], [3.242, 0.662, 7.46], [8.38, 9.388, 4.492], [3.623, 4.931, 4.388], [10.615, 4.508, 6.94], [5.393, 8.652, 2.808], [0.726, 2.067, 9.329], [5.146, 3.442, 7.301], [8.122, 6.562, 2.725], [2.441, 3.311, 1.648], [4.762, 2.348, 10.294]], "O": [[2.501, 3.179, 3.666], [4.014, 6.536, 10.618], [6.422, 5.734, 10.089], [6.523, 7.345, 1.693], [2.32, 8.817, 10.47], [1.099, 4.022, 10.038], [8.668, 8.331, 6.365], [8.123, 5.2, 4.558], [7.187, 7.239, 7.954], [5.25, 1.282, 7.146], [1.917, 5.332, 1.757], [6.399, 5.05, 7.306], [5.859, 1.85, 3.539], [0.767, 2.749, 7.474], [6.503, 2.22, 0.786], [9.281, 5.469, 7.979], [0.803, 8.622, 7.859], [4.65, 4.189, 2.7], [5.905, 8.671, 9.428], [0.398, 7.621, 5.848], [3.752, 1.709, 1.319], [8.215, 2.684, 3.23], [5.068, 7.264, 6.579], [5.565, 5.367, 4.768], [1.789, 0.356, 2.687], [7.174, 0.187, 9.429], [9.587, 10.212, 7.647], [6.409, 2.908, 9.044], [3.771, 9.263, 1.778], [3.605, 2.391, 8.587], [0.118, 1.747, 4.231], [4.219, 4.908, 8.442], [1.652, 0.84, 6.217], [9.01, 8.231, 9.404], [9.998, 5.485, 2.823], [6.186, 9.643, 6.436], [1.567, 5.602, 7.635], [1.395, 1.784, 0.617], [1.357, 7.937, 2.682], [0.28, 10.182, 0.581], [3.501, 9.282, 6.919], [0.172, 3.23, 2.084], [1.884, 0.441, 9.027], [9.386, 3.121, 5.93], [8.856, 4.148, 10.394], [0.947, 6.714, 10.435], [4.056, 0.746, 5.115], [10.311, 9.955, 5.325], [2.539, 6.528, 4.984], [4.214, 6.8, 2.609], [6.306, 10.052, 1.208], [6.442, 2.87, 5.69], [7.022, 7.707, 4.223], [8.874, 1.497, 0.857], [9.46, 7.873, 3.614], [9.4, 1.893, 8.872], [4.422, 8.751, 4.539], [8.05, 0.638, 5.616], [8.979, 10.561, 2.888], [7.086, 4.886, 2.13], [9.06, 6.505, 0.769], [6.573, 10.197, 3.773], [3.238, 7.209, 8.513], [3.718, 3.756, 5.93], [3.797, 4.053, 0.226], [4.506, 0.233, 10.005], [0.444, 4.924, 5.039]], "Si": [[4.831, 8.796, 6.063], [10.248, 8.925, 6.639], [5.935, 10.068, 10.241]], "Ta": [[8.02, 2.485, 10.043], [6.075, 1.003, 5.378]]}}, "structure_relaxed_by_dft": {"cubic_cell_side_angstrom": 10.603, "positions_angstrom": {"Hf": [[9.774, 3.657, 3.952], [2.599, 5.402, 9.429], [2.685, 7.444, 1.374], [5.32, 5.601, 1.295], [10.028, 1.228, 6.25], [2.25, 7.369, 6.813], [7.248, 0.994, 2.283], [7.706, 9.219, 8.111], [2.603, 10.602, 0.692], [6.975, 6.313, 5.912], [10.537, 5.084, 0.884], [10.481, 1.004, 2.064], [0.381, 8.644, 9.87], [6.468, 3.785, 3.746], [5.23, 6.675, 8.645], [2.268, 1.283, 4.367], [8.259, 6.203, 9.462], [0.566, 6.788, 3.97], [3.241, 0.67, 7.442], [8.364, 9.363, 4.48], [3.593, 4.927, 4.35], [0.01, 4.502, 6.907], [5.392, 8.631, 2.796], [0.731, 2.052, 9.326], [5.14, 3.449, 7.277], [8.102, 6.547, 2.701], [2.437, 3.306, 1.653], [4.746, 2.357, 10.264]], "O": [[2.498, 3.139, 3.666], [3.998, 6.529, 10.595], [6.406, 5.721, 10.066], [6.514, 7.334, 1.664], [2.306, 8.786, 10.445], [1.138, 3.997, 10.078], [8.649, 8.303, 6.355], [8.102, 5.179, 4.544], [7.166, 7.224, 7.932], [5.249, 1.281, 7.153], [1.917, 5.337, 1.858], [6.408, 5.038, 7.283], [5.826, 1.839, 3.53], [0.795, 2.769, 7.49], [6.486, 2.208, 0.772], [9.292, 5.492, 7.937], [0.796, 8.572, 7.851], [4.626, 4.159, 2.683], [5.907, 8.662, 9.398], [0.404, 7.595, 5.818], [3.735, 1.705, 1.295], [8.185, 2.671, 3.214], [5.042, 7.245, 6.559], [5.539, 5.362, 4.746], [1.78, 0.35, 2.685], [7.168, 0.214, 9.41], [9.576, 10.178, 7.635], [6.391, 2.919, 9.012], [3.767, 9.24, 1.765], [3.583, 2.405, 8.567], [0.101, 1.737, 4.231], [4.229, 4.898, 8.423], [1.614, 0.831, 6.234], [8.984, 8.204, 9.383], [9.957, 5.465, 2.814], [6.173, 9.613, 6.423], [1.582, 5.59, 7.613], [1.385, 1.768, 0.632], [1.315, 7.963, 2.639], [0.266, 10.162, 0.563], [3.489, 9.267, 6.91], [0.175, 3.221, 2.089], [1.891, 0.439, 9.021], [9.371, 3.123, 5.935], [8.856, 4.125, 10.344], [0.97, 6.668, 10.434], [4.022, 0.768, 5.149], [10.294, 9.932, 5.313], [2.531, 6.533, 4.954], [4.219, 6.777, 2.612], [6.289, 10.032, 1.207], [6.436, 2.867, 5.676], [6.991, 7.693, 4.199], [8.858, 1.496, 0.851], [9.433, 7.837, 3.621], [9.379, 1.878, 8.804], [4.399, 8.76, 4.519], [8.028, 0.637, 5.617], [8.95, 10.526, 2.879], [7.065, 4.872, 2.126], [9.045, 6.488, 0.754], [6.554, 10.182, 3.773], [3.231, 7.205, 8.5], [3.707, 3.77, 5.91], [3.8, 4.066, 0.237], [4.499, 0.241, 9.965], [0.474, 4.899, 5.006]], "Si": [[4.81, 8.776, 6.044], [10.234, 8.89, 6.623], [5.926, 10.059, 10.215]], "Ta": [[7.998, 2.45, 9.99], [6.058, 0.999, 5.371]]}}, "run_times": ["melt and quench on the learned potential PET-MAD-S 1.6 (with VASP's single points, to correct its pressure), 6 runs (99 to 100 atoms): 6,489 to 6,688 s each on 4 vCPUs (AMD EPYC).", "r²SCAN+rVV10 relaxation in VASP, 6 runs (99 to 100 atoms): 471 to 2,889 s each on 16 vCPUs (AMD EPYC).", "r²SCAN response to a field in VASP, 4 runs (99 to 100 atoms): 1,111 to 1,826 s each on 16 vCPUs (AMD EPYC, Intel Xeon).", "r²SCAN+rVV10 force constants in VASP, 4 runs (99 to 100 atoms): 409 to 1,007 s each on 16 vCPUs (AMD EPYC).", "r²SCAN+rVV10 elastic constants in VASP, 6 runs (99 to 100 atoms): 757 to 1,547 s each on 16 vCPUs (AMD EPYC, Intel Xeon).", "HSE06 levels in VASP, 4 runs (99 to 100 atoms): 215 to 347 s each on 16 vCPUs (AMD EPYC).", "r²SCAN optical spectrum in VASP, 4 runs (99 to 100 atoms): 561 to 841 s each on 16 vCPUs (AMD EPYC)."]}